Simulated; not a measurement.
{"material": "amorphous SiO₂/largely crystalline HfO₂ with an oxide layer of 75% V and 25% La", "family": "dipole layers between amorphous silica and largely crystalline hafnia", "design": {"dopant": "La", "codopant": "V", "share": 75}, "added_cations_1e14_per_cm2": {"La": 1.81, "V": 5.44}, "method": "Learned potentials made this structure. NEP89 quenched the two films, and PET-MAD relaxed them, and then, with every mass set to 25 u, melted the middle of the stack at 5000 K, held it at 3200 K for 4.5 ps, cooled it to 1400 K in 9 ps and then to 100 K, and relaxed it. r²SCAN at 500 eV (PAW, Γ point, dipole correction) then relaxed it for up to 12 steps, towards 0.12 eV/Å. Atoms tagged 0 stayed where the potentials put them, and those tagged 2 moved as one body. The undoped stacks' and crystalline oxides' values were calculated beforehand in the DFT code, with the same PAW files. A threshold shift is the vacuum step of a blank, which is the same stack with a layer of HfO₂, less this stack's.", "check_against_measurements": "This method missed its check: for six elements, differences between mean shifts were 0.32 V off, where 0.25 was allowed and predicting no change gives 0.44. That supports a large change's direction, and not its size. The other quantities are unchecked. No measured shift was compared for V.", "limits": "There is no silicon channel, gate metal or fixed charge, and the layer was put at the interface by hand. The potentials have no explicit long-range electrostatics. PET-MAD's energies favour large dipoles more than r²SCAN's do, so it probably exaggerates differences between layers. The slab's free faces can set its gap. The melt's height is fixed by an assumed volume for each oxide, which the added thickness mostly repeats.", "note": "This is one small glass. Its step scatters from glass to glass by 0.6 to 1.2 V, depending on the layer, so only the mean of many is a prediction. A state's shares are as the DFT code divides it among the atoms, and another division would give other shares.", "zero_of_the_shifts": "The blank only adds HfO₂ to HfO₂, which should shift nothing, yet its vacuum step lies 0.26 ± 0.05 V from that of the stack with no layer, for an unknown cause. So the zero of these shifts is unsure by about that much, and those from the blank were mostly more negative than the measured ones.", "threshold_shift_of_all_cells_V": {"mean": -0.343, "standard_error": 0.073, "cells": 127, "mean_from_the_stack_with_no_layer": -0.077}, "r2SCAN": {"vacuum_step_hafnia_less_silica_eV": -1.483, "slab_gap_eV": 2.384, "highest_filled_state_shares": {"O": 0.95, "Si": 0.0, "Hf": 0.05, "La": 0.0, "V": 0.0}, "lowest_empty_state_shares": {"O": 0.28, "Si": 0.0, "Hf": 0.04, "La": 0.01, "V": 0.67}, "threshold_shift_V": 0.022, "largest_force_left_eV_per_angstrom": 0.152, "dopants": {"La": {"effective_coordination_number": 5.2, "oxygen_bond_angstrom": 2.367, "share_of_its_oxygens_on_Si": 0.17, "share_of_its_oxygens_on_Hf": 0.58}, "V": {"effective_coordination_number": 3.82, "oxygen_bond_angstrom": 1.716, "share_of_its_oxygens_on_Si": 0.21, "share_of_its_oxygens_on_Hf": 0.67}}, "Si_O_Si_bridges": 43, "oxygens_on_one_Si": 10, "O_O_bonds": 0}, "structure_from_the_learned_potentials": {"cell_angstrom": [10.5, 10.5, 30.0], "elements": "O Si O O O O O O O O O O O Si Si Si O O Si Si O O O O Si Si O Si Si O Si O Si O O O O Si O Si Si O O O Si O O O O O Si O O O O O O O Si O Si O Si O O Si Si Si Si O O O Hf O O Hf Hf O O O O O O O O O O O O Hf O O O Hf O Hf O O O O O O Hf O Hf O O Hf Hf Hf O O Hf O O O Hf Hf O O O O Hf O Hf Hf O Hf O Hf O Hf O O Hf Hf O O O Hf O O O Hf O La O O V O O O V O V O O V O O V V O O O O La O O O", "tags": "01100111000100001100110111110001100100111000001010010110000111100011001111121122222111212221111211212221112211212222112211212122112221122211121211111111111111111111111111", "positions_angstrom": [[9.02, 7.674, 6.195], [9.015, 8.653, 12.196], [1.502, 7.508, 11.168], [6.569, 7.898, 8.805], [5.704, 0.952, 7.847], [0.013, 8.538, 12.857], [6.113, 9.626, 12.733], [2.431, 1.435, 10.238], [7.184, 9.766, 6.257], [5.627, 4.313, 5.629], [6.888, 3.154, 7.514], [10.099, 2.615, 12.076], [9.786, 10.264, 6.155], [10.114, 6.482, 6.533], [3.222, 9.884, 6.475], [6.782, 3.162, 5.885], [7.992, 7.8, 13.148], [9.773, 5.026, 12.93], [4.653, 4.762, 6.895], [9.652, 3.538, 6.17], [5.77, 5.959, 10.538], [6.172, 3.556, 16.137], [3.261, 10.345, 8.027], [5.793, 2.837, 9.896], [4.661, 6.562, 11.544], [2.421, 7.86, 9.877], [1.967, 9.41, 9.77], [6.466, 8.248, 13.461], [9.175, 4.836, 8.792], [6.327, 1.685, 5.395], [5.993, 0.391, 6.323], [6.799, 9.994, 10.146], [1.565, 8.588, 12.403], [0.166, 2.249, 6.028], [3.303, 5.57, 6.47], [7.694, 2.677, 14.183], [5.41, 5.811, 7.861], [2.508, 6.942, 6.887], [4.504, 0.386, 11.275], [6.512, 2.973, 11.359], [7.73, 8.837, 9.502], [2.224, 7.022, 8.48], [3.272, 8.268, 6.395], [9.987, 6.098, 8.125], [8.67, 9.215, 6.686], [1.891, 0.118, 5.854], [8.67, 8.161, 10.662], [4.352, 3.371, 7.731], [5.51, 3.432, 12.57], [10.084, 5.055, 5.723], [0.534, 0.724, 6.557], [9.908, 4.522, 10.2], [1.067, 7.062, 6.176], [2.059, 10.196, 12.292], [7.816, 3.881, 11.446], [8.748, 9.251, 8.307], [8.274, 3.358, 5.314], [9.363, 3.619, 7.753], [5.638, 2.512, 8.32], [3.072, 2.219, 12.631], [6.095, 0.094, 11.464], [3.676, 5.342, 12.03], [9.439, 4.026, 11.681], [4.597, 10.316, 5.755], [0.81, 0.624, 8.187], [6.348, 6.304, 9.06], [3.025, 0.9, 11.684], [2.403, 7.404, 14.988], [2.168, 0.381, 9.077], [7.698, 5.417, 9.056], [8.764, 10.222, 12.262], [3.909, 7.64, 10.554], [0.12, 5.019, 14.725], [10.154, 9.266, 18.624], [1.383, 2.94, 18.51], [1.765, 0.712, 24.254], [1.774, 9.613, 20.49], [9.014, 4.942, 15.873], [3.514, 7.11, 24.685], [3.514, 9.917, 24.626], [7.013, 9.919, 24.634], [7.016, 1.861, 24.684], [3.514, 4.668, 24.631], [8.592, 1.11, 19.888], [6.929, 3.265, 21.03], [5.249, 8.427, 19.011], [8.754, 4.715, 22.678], [10.486, 8.853, 21.136], [8.763, 7.436, 22.87], [8.763, 0.714, 24.256], [5.263, 9.963, 22.672], [1.742, 0.689, 17.136], [7.829, 5.118, 19.171], [5.047, 10.022, 20.423], [0.93, 6.748, 14.969], [1.764, 5.962, 24.258], [5.305, 6.174, 20.111], [0.475, 2.425, 15.806], [8.753, 9.963, 22.672], [4.304, 0.096, 16.745], [7.012, 4.67, 24.639], [5.263, 4.714, 22.677], [5.265, 0.713, 24.258], [6.904, 9.182, 20.941], [5.278, 4.19, 20.356], [2.832, 9.2, 18.644], [3.514, 1.858, 24.684], [0.015, 3.299, 23.158], [5.369, 1.78, 17.359], [3.605, 7.253, 19.354], [1.762, 4.71, 22.676], [3.487, 5.688, 18.204], [3.516, 8.548, 23.155], [1.765, 2.184, 22.866], [5.264, 7.435, 22.872], [1.762, 9.959, 22.671], [6.861, 7.063, 18.948], [8.682, 3.186, 20.08], [0.012, 9.918, 24.624], [0.015, 7.11, 24.684], [3.572, 8.577, 21.043], [1.527, 7.415, 19.738], [0.015, 8.547, 23.154], [1.652, 4.613, 16.354], [7.014, 3.304, 23.161], [8.772, 9.745, 20.548], [7.016, 7.112, 24.686], [3.515, 3.299, 23.158], [0.017, 3.194, 20.949], [7.698, 4.484, 17.205], [0.016, 1.859, 24.683], [8.763, 5.964, 24.261], [5.267, 2.186, 22.872], [6.214, 6.006, 17.25], [4.422, 5.015, 16.61], [5.265, 5.963, 24.262], [8.764, 2.187, 22.87], [0.013, 4.668, 24.629], [5.496, 3.548, 18.494], [1.83, 2.314, 20.399], [3.184, 0.667, 20.644], [1.764, 7.433, 22.868], [3.522, 3.423, 20.919], [7.014, 8.553, 23.158], [5.468, 0.92, 19.135], [9.539, 1.213, 13.62], [5.395, 1.492, 14.722], [0.738, 0.711, 19.917], [6.049, 2.903, 14.329], [2.616, 7.981, 13.483], [4.332, 4.125, 14.552], [8.968, 9.952, 15.695], [2.812, 9.934, 17.06], [3.629, 6.514, 15.529], [7.429, 9.544, 16.236], [7.565, 8.532, 17.582], [3.576, 2.891, 16.783], [1.781, 3.042, 16.814], [8.727, 2.961, 18.075], [1.89, 4.284, 13.687], [10.323, 7.591, 19.107], [3.391, 3.948, 13.104], [6.882, 1.461, 11.79], [10.211, 6.606, 17.88], [8.649, 7.6, 19.86], [2.28, 8.749, 15.929], [9.886, 0.924, 17.656], [6.429, 8.629, 15.061], [5.404, 7.154, 12.878], [7.011, 0.629, 16.834]]}, "structure_after_r2SCAN": {"cell_angstrom": [10.5, 10.5, 30.0], "elements": "O Si O O O O O O O O O O O Si Si Si O O Si Si O O O O Si Si O Si Si O Si O Si O O O O Si O Si Si O O O Si O O O O O Si O O O O O O O Si O Si O Si O O Si Si Si Si O O O Hf O O Hf Hf O O O O O O O O O O O O Hf O O O Hf O Hf O O O O O O Hf O Hf O O Hf Hf Hf O O Hf O O O Hf Hf O O O O Hf O Hf Hf O Hf O Hf O Hf O O Hf Hf O O O Hf O O O Hf O La O O V O O O V O V O O V O O V V O O O O La O O O", "tags": "01100111000100001100110111110001100100111000001010010110000111100011001111121122222111212221111211212221112211212222112211212122112221122211121211111111111111111111111111", "positions_angstrom": [[9.02, 7.674, 6.195], [8.784, 8.549, 12.258], [1.302, 7.507, 11.08], [6.569, 7.898, 8.805], [5.704, 0.952, 7.847], [-0.18, 8.558, 12.818], [5.835, 9.257, 12.427], [2.315, 1.423, 10.269], [7.184, 9.766, 6.257], [5.627, 4.313, 5.629], [6.888, 3.154, 7.514], [9.942, 2.438, 11.995], [9.786, 10.264, 6.155], [10.114, 6.482, 6.533], [3.222, 9.884, 6.475], [6.782, 3.162, 5.885], [7.779, 7.6, 13.142], [9.495, 4.881, 12.82], [4.653, 4.762, 6.895], [9.652, 3.538, 6.17], [5.704, 5.934, 10.504], [5.747, 3.66, 16.083], [3.261, 10.345, 8.027], [5.674, 2.737, 9.918], [4.514, 6.393, 11.497], [2.343, 7.843, 9.88], [1.983, 9.41, 9.77], [6.22, 8.025, 13.363], [9.175, 4.836, 8.792], [6.327, 1.685, 5.395], [5.993, 0.391, 6.323], [6.771, 10.069, 10.07], [1.378, 8.516, 12.363], [0.166, 2.249, 6.028], [3.303, 5.57, 6.47], [7.387, 2.46, 14.332], [5.41, 5.811, 7.861], [2.508, 6.942, 6.887], [4.352, 0.31, 11.212], [6.351, 2.846, 11.398], [7.693, 8.872, 9.482], [2.224, 7.022, 8.48], [3.272, 8.268, 6.395], [9.987, 6.098, 8.125], [8.67, 9.215, 6.686], [1.891, 0.118, 5.854], [8.555, 8.175, 10.682], [4.352, 3.371, 7.731], [5.421, 3.442, 12.614], [10.084, 5.055, 5.723], [0.534, 0.724, 6.557], [9.869, 4.439, 10.188], [1.067, 7.062, 6.176], [1.95, 10.098, 12.311], [7.703, 3.668, 11.325], [8.748, 9.251, 8.307], [8.274, 3.358, 5.314], [9.363, 3.619, 7.753], [5.638, 2.512, 8.32], [2.941, 2.123, 12.665], [5.934, -0.033, 11.396], [3.485, 5.162, 11.832], [9.302, 3.854, 11.587], [4.597, 10.316, 5.755], [0.81, 0.624, 8.187], [6.348, 6.304, 9.06], [2.894, 0.821, 11.692], [1.881, 7.329, 14.958], [2.168, 0.381, 9.077], [7.698, 5.417, 9.056], [8.362, 10.063, 12.479], [3.778, 7.562, 10.624], [-0.329, 4.841, 14.647], [9.167, 9.186, 18.351], [0.625, 2.857, 18.233], [0.694, 0.614, 23.934], [0.746, 9.547, 20.136], [8.456, 4.936, 15.571], [2.443, 7.013, 24.366], [2.443, 9.82, 24.306], [5.942, 9.822, 24.314], [5.945, 1.763, 24.364], [2.444, 4.57, 24.311], [7.61, 1.081, 19.614], [5.79, 3.196, 20.74], [4.188, 8.366, 18.659], [7.684, 4.617, 22.358], [9.474, 8.836, 20.813], [7.692, 7.338, 22.55], [7.693, 0.616, 23.936], [4.192, 9.865, 22.352], [0.871, 0.756, 16.641], [6.903, 5.105, 19.176], [4.001, 9.938, 20.108], [0.454, 6.61, 14.887], [0.694, 5.865, 23.938], [4.385, 6.27, 20.038], [-0.123, 2.739, 15.414], [7.682, 9.866, 22.352], [3.514, 0.067, 16.547], [5.941, 4.572, 24.32], [4.192, 4.616, 22.357], [4.195, 0.615, 23.938], [5.862, 8.99, 20.582], [4.184, 4.253, 20.03], [1.811, 9.208, 18.316], [2.443, 1.761, 24.364], [-1.056, 3.201, 22.838], [4.711, 1.706, 17.129], [2.632, 7.178, 19.029], [0.691, 4.612, 22.356], [2.832, 5.316, 18.363], [2.445, 8.45, 22.835], [0.694, 2.086, 22.546], [4.194, 7.338, 22.553], [0.691, 9.861, 22.351], [5.896, 7.076, 18.919], [7.612, 3.244, 19.924], [-1.059, 9.82, 24.304], [-1.056, 7.013, 24.364], [2.497, 8.437, 20.698], [0.472, 7.3, 19.278], [-1.056, 8.45, 22.834], [1.294, 4.617, 16.285], [5.944, 3.206, 22.841], [7.727, 9.701, 20.232], [5.945, 7.014, 24.366], [2.444, 3.202, 22.838], [-0.992, 3.119, 20.664], [7.251, 4.802, 17.084], [-1.055, 1.761, 24.363], [7.692, 5.867, 23.941], [4.196, 2.088, 22.552], [5.489, 6.015, 17.196], [3.808, 4.871, 16.599], [4.194, 5.866, 23.942], [7.694, 2.09, 22.55], [-1.058, 4.571, 24.309], [4.611, 3.448, 18.246], [0.836, 2.264, 20.168], [2.176, 0.569, 20.371], [0.693, 7.335, 22.548], [2.5, 3.346, 20.641], [5.943, 8.455, 22.838], [4.606, 0.793, 18.888], [9.323, 1.122, 13.589], [4.932, 1.579, 14.79], [-0.233, 0.679, 19.552], [5.783, 2.91, 14.379], [2.323, 7.76, 13.452], [3.944, 4.22, 14.488], [8.405, 9.817, 15.785], [1.969, 9.994, 16.757], [3.022, 6.609, 15.842], [6.814, 9.498, 16.182], [6.673, 8.613, 17.617], [2.928, 2.722, 16.492], [1.19, 2.998, 16.594], [7.991, 3.132, 17.937], [1.572, 4.251, 13.505], [9.252, 7.529, 18.81], [3.088, 3.902, 13.028], [6.623, 1.334, 11.914], [8.766, 6.449, 17.663], [7.747, 7.518, 19.76], [1.523, 8.811, 15.617], [9.008, 1.06, 17.517], [6.022, 8.553, 14.905], [5.195, 6.849, 12.914], [6.43, 0.618, 16.728]]}, "run_times": ["melt and quench of 2 cells with the learned potential PET-MAD, 64 runs (170 atoms): 3,049 to 9,246 s each on 4 vCPUs (AMD EPYC).", "r²SCAN relaxation, 128 runs (170 atoms): 120 to 1,245 s each on 16 vCPUs (AMD EPYC, Intel Xeon).", "HSE06 single point, 4 runs (170 atoms): 857 to 1,393 s each on 16 vCPUs (AMD EPYC, Intel Xeon)."]}